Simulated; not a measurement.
{"material": "amorphous SiO₂/largely crystalline HfO₂ with an oxide layer of 75% Ti and 25% Ce", "family": "dipole layers between amorphous silica and largely crystalline hafnia", "design": {"dopant": "Ti", "codopant": "Ce", "share": 25}, "added_cations_1e14_per_cm2": {"Ce": 1.81, "Ti": 5.44}, "method": "Learned potentials made this structure. NEP89 quenched the two films, and PET-MAD relaxed them, and then, with every mass set to 25 u, melted the middle of the stack at 5000 K, held it at 3200 K for 4.5 ps, cooled it to 1400 K in 9 ps and then to 100 K, and relaxed it. r²SCAN at 500 eV (PAW, Γ point, dipole correction) then relaxed it for up to 12 steps, towards 0.12 eV/Å. Atoms tagged 0 stayed where the potentials put them, and those tagged 2 moved as one body. The undoped stacks' and crystalline oxides' values were calculated beforehand in the DFT code, with the same PAW files. A threshold shift is the vacuum step of a blank, which is the same stack with a layer of HfO₂, less this stack's.", "check_against_measurements": "This method missed its check: for six elements, differences between mean shifts were 0.32 V off, where 0.25 was allowed and predicting no change gives 0.44. That supports a large change's direction, and not its size. The other quantities are unchecked. No measured shift was compared for Ce. Measured with Ti alone, in other stacks: about +0.25 V for 1 nm of its oxide (Maeng et al., Applied Physics Letters 96, 082905, 2010).", "limits": "There is no silicon channel, gate metal or fixed charge, and the layer was put at the interface by hand. The potentials have no explicit long-range electrostatics. PET-MAD's energies favour large dipoles more than r²SCAN's do, so it probably exaggerates differences between layers. The slab's free faces can set its gap. The melt's height is fixed by an assumed volume for each oxide, which the added thickness mostly repeats.", "note": "This is one small glass. Its step scatters from glass to glass by 0.6 to 1.2 V, depending on the layer, so only the mean of many is a prediction. A state's shares are as the DFT code divides it among the atoms, and another division would give other shares.", "zero_of_the_shifts": "The blank only adds HfO₂ to HfO₂, which should shift nothing, yet its vacuum step lies 0.26 ± 0.05 V from that of the stack with no layer, for an unknown cause. So the zero of these shifts is unsure by about that much, and those from the blank were mostly more negative than the measured ones.", "threshold_shift_of_all_cells_V": {"mean": -0.278, "standard_error": 0.061, "cells": 122, "mean_from_the_stack_with_no_layer": -0.015}, "r2SCAN": {"vacuum_step_hafnia_less_silica_eV": -1.88, "slab_gap_eV": 1.203, "highest_filled_state_shares": {"Si": 0.0, "O": 0.94, "Hf": 0.04, "Ce": 0.0, "Ti": 0.01}, "lowest_empty_state_shares": {"Si": 0.0, "O": 0.03, "Hf": 0.0, "Ce": 0.96, "Ti": 0.0}, "threshold_shift_V": 0.186, "largest_force_left_eV_per_angstrom": 0.078, "dopants": {"Ce": {"effective_coordination_number": 6.04, "oxygen_bond_angstrom": 2.318, "share_of_its_oxygens_on_Si": 0.33, "share_of_its_oxygens_on_Hf": 0.58}, "Ti": {"effective_coordination_number": 4.51, "oxygen_bond_angstrom": 1.881, "share_of_its_oxygens_on_Si": 0.25, "share_of_its_oxygens_on_Hf": 0.58}}, "Si_O_Si_bridges": 42, "oxygens_on_one_Si": 12, "O_O_bonds": 0}, "structure_from_the_learned_potentials": {"cell_angstrom": [10.5, 10.5, 29.0], "elements": "Si O O O O O Si O O O O O Si Si O Si O O O Si O O O Si O Si Si Si O O Si Si O Si Si Si O O O Si Si O Si O O Si O O O O O Si O Si O O O O Si O Si O Si O O O O O O O O O O O O O O O Hf Hf O O O O O Hf Hf Hf Hf O O O O O O O Hf O Hf Hf O Hf O Hf Hf O O O O O Hf O O O O O O Hf O O O Hf O O Hf Hf O Hf O O Hf O Hf Hf O Hf O O O O O O Hf Hf O O O O O Ce Ti O O O O O O O O Ti O Ti O O Ti Ce Ti Ti", "tags": "110111110011111110000100100001110110001000001000001010101010001011100111111222121221212111212211212222212221112112122112121111122212212211122211111111111111111111111111", "positions_angstrom": [[10.152, 1.09, 11.645], [9.982, 2.512, 15.571], [5.498, 1.942, 7.779], [4.384, 0.431, 18.117], [0.644, 1.74, 12.734], [3.479, 7.942, 9.958], [2.482, 6.763, 9.453], [1.696, 7.198, 18.636], [8.62, 5.064, 6.68], [3.021, 6.167, 7.986], [2.774, 0.442, 12.198], [5.243, 4.812, 12.52], [4.863, 8.48, 10.604], [4.487, 3.468, 13.012], [7.807, 8.933, 13.37], [5.964, 6.252, 12.435], [2.976, 3.755, 12.512], [2.45, 4.68, 5.777], [6.457, 4.384, 8.008], [3.416, 8.642, 6.241], [3.221, 0.674, 7.419], [8.41, 5.989, 9.072], [1.993, 8.897, 7.037], [6.089, 3.212, 6.957], [9.356, 5.871, 13.971], [8.752, 9.887, 7.302], [2.376, 6.126, 6.471], [6.188, 8.374, 7.792], [5.011, 3.895, 5.954], [3.774, 1.538, 9.886], [9.62, 4.963, 12.649], [4.088, 0.919, 11.374], [9.232, 0.253, 6.002], [8.319, 6.604, 10.547], [2.369, 6.075, 14.842], [0.744, 7.982, 7.563], [3.233, 3.182, 7.772], [9.786, 8.64, 7.474], [1.065, 7.497, 9.09], [7.53, 5.58, 7.796], [8.826, 3.444, 6.581], [0.48, 1.343, 7.62], [0.002, 1.269, 6.06], [3.533, 9.895, 5.21], [2.318, 5.639, 10.623], [3.462, 3.5, 6.173], [7.404, 2.807, 6.11], [4.726, 8.61, 7.174], [8.807, 0.345, 8.621], [3.287, 2.171, 5.266], [2.334, 6.238, 13.212], [3.953, 1.818, 8.321], [8.548, 0.947, 12.081], [2.821, 0.724, 5.813], [8.62, 3.687, 12.849], [9.991, 2.781, 5.653], [4.894, 2.089, 12.191], [9.069, 2.975, 8.123], [2.069, 5.052, 12.14], [6.768, 6.92, 7.374], [9.789, 1.638, 8.68], [0.836, 6.633, 6.633], [1.849, 0.875, 13.485], [7.237, 9.408, 7.128], [4.906, 10.032, 11.11], [10.305, 1.817, 10.199], [9.52, 5.969, 11.384], [3.229, 7.18, 5.56], [1.272, 0.677, 5.299], [8.385, 8.228, 10.618], [7.408, 8.739, 16.56], [5.985, 8.426, 9.407], [8.95, 3.548, 18.178], [8.827, 5.476, 20.052], [0.613, 4.436, 12.409], [10.08, 5.415, 23.74], [2.023, 5.421, 23.78], [7.591, 3.673, 21.972], [5.172, 4.699, 16.33], [0.875, 0.166, 23.36], [9.256, 5.423, 16.509], [10.117, 3.665, 21.783], [2.024, 8.915, 23.78], [6.233, 0.745, 14.231], [4.825, 5.427, 23.722], [9.995, 0.254, 19.754], [3.455, 8.92, 22.245], [10.481, 3.553, 19.619], [3.728, 7.189, 19.21], [3.618, 9.212, 20.084], [4.826, 1.926, 23.723], [0.984, 3.738, 17.824], [10.117, 7.167, 21.784], [4.866, 7.172, 21.763], [3.79, 5.31, 20.068], [7.128, 4.246, 15.328], [8.708, 5.423, 22.268], [1.803, 7.421, 15.521], [8.708, 1.923, 22.267], [0.875, 7.168, 23.362], [7.593, 7.175, 21.972], [6.116, 0.175, 23.355], [4.825, 8.924, 23.719], [1.644, 8.539, 17.092], [0.877, 3.667, 23.362], [2.337, 0.167, 21.962], [4.865, 3.67, 21.767], [0.826, 5.276, 20.069], [9.342, 0.666, 17.842], [7.317, 10.374, 18.806], [6.118, 3.674, 23.355], [6.064, 1.903, 19.686], [8.577, 0.306, 15.132], [7.265, 5.425, 23.784], [3.52, 1.937, 20.114], [2.34, 3.67, 21.965], [10.08, 8.923, 23.739], [7.578, 1.972, 18.358], [4.585, 6.221, 17.703], [2.027, 1.916, 23.78], [6.729, 6.336, 16.656], [6.118, 7.175, 23.352], [5.715, 8.33, 18.795], [1.053, 9.554, 19.264], [5.488, 10.357, 19.655], [8.023, 5.388, 18.17], [8.902, 1.978, 20.176], [3.456, 1.92, 22.248], [7.268, 1.926, 23.79], [7.589, 0.176, 21.973], [4.683, 3.513, 19.447], [7.265, 8.926, 23.786], [3.456, 5.422, 22.247], [2.499, 0.445, 19.042], [2.337, 7.17, 21.96], [8.707, 8.926, 22.266], [9.126, 8.926, 20.099], [1.411, 4.831, 15.298], [10.136, 9.079, 16.753], [4.864, 0.173, 21.766], [10.085, 1.917, 23.736], [10.116, 0.163, 21.781], [10.426, 6.986, 19.76], [10.445, 0.531, 15.983], [6.985, 6.025, 11.216], [9.0, 7.274, 18.276], [5.123, 7.552, 11.917], [5.292, 9.323, 15.645], [10.39, 9.95, 11.593], [7.85, 2.305, 14.308], [7.886, 5.854, 15.07], [6.62, 1.868, 16.604], [2.888, 1.506, 14.563], [0.972, 10.355, 14.402], [3.603, 8.436, 17.424], [6.628, 6.55, 13.882], [0.969, 1.703, 19.64], [1.82, 0.224, 17.083], [6.413, 4.194, 18.452], [0.131, 4.111, 16.348], [3.909, 5.751, 15.242], [8.647, 9.505, 11.886], [4.199, 3.304, 17.436], [4.879, 3.258, 14.598], [7.03, 9.727, 14.838], [4.549, 1.236, 15.92], [8.574, 9.051, 17.854], [5.467, 7.962, 17.017]]}, "structure_after_r2SCAN": {"cell_angstrom": [10.5, 10.5, 29.0], "elements": "Si O O O O O Si O O O O O Si Si O Si O O O Si O O O Si O Si Si Si O O Si Si O Si Si Si O O O Si Si O Si O O Si O O O O O Si O Si O O O O Si O Si O Si O O O O O O O O O O O O O O O Hf Hf O O O O O Hf Hf Hf Hf O O O O O O O Hf O Hf Hf O Hf O Hf Hf O O O O O Hf O O O O O O Hf O O O Hf O O Hf Hf O Hf O O Hf O Hf Hf O Hf O O O O O O Hf Hf O O O O O Ce Ti O O O O O O O O Ti O Ti O O Ti Ce Ti Ti", "tags": "110111110011111110000100100001110110001000001000001010101010001011100111111222121221212111212211212222212221112112122112121111122212212211122211111111111111111111111111", "positions_angstrom": [[10.296, 1.134, 11.596], [10.182, 2.664, 15.381], [5.498, 1.942, 7.779], [4.65, 0.647, 17.909], [0.782, 1.76, 12.702], [3.501, 7.992, 9.933], [2.516, 6.801, 9.421], [1.96, 7.428, 18.397], [8.62, 5.064, 6.68], [3.021, 6.167, 7.986], [2.911, 0.434, 12.15], [5.473, 4.802, 12.34], [4.903, 8.479, 10.57], [4.685, 3.498, 12.877], [8.028, 8.955, 13.238], [6.111, 6.285, 12.346], [3.164, 3.8, 12.445], [2.45, 4.68, 5.777], [6.457, 4.384, 8.008], [3.416, 8.642, 6.241], [3.221, 0.674, 7.419], [8.487, 5.994, 9.006], [1.993, 8.897, 7.037], [6.089, 3.212, 6.957], [9.54, 5.955, 13.756], [8.752, 9.887, 7.302], [2.376, 6.126, 6.471], [6.188, 8.374, 7.792], [5.011, 3.895, 5.954], [3.798, 1.535, 9.878], [9.811, 5.024, 12.451], [4.211, 0.915, 11.32], [9.232, 0.253, 6.002], [8.514, 6.675, 10.442], [2.594, 6.174, 14.655], [0.744, 7.982, 7.563], [3.233, 3.182, 7.772], [9.786, 8.64, 7.474], [1.082, 7.515, 9.094], [7.53, 5.58, 7.796], [8.826, 3.444, 6.581], [0.48, 1.343, 7.62], [0.002, 1.269, 6.06], [3.533, 9.895, 5.21], [2.444, 5.613, 10.518], [3.462, 3.5, 6.173], [7.404, 2.807, 6.11], [4.726, 8.61, 7.174], [8.807, 0.345, 8.621], [3.287, 2.171, 5.266], [2.505, 6.312, 13.033], [3.953, 1.818, 8.321], [8.693, 1.0, 12.007], [2.821, 0.724, 5.813], [8.784, 3.767, 12.611], [9.991, 2.781, 5.653], [5.044, 2.092, 12.092], [9.069, 2.975, 8.123], [2.236, 5.068, 12.034], [6.768, 6.92, 7.374], [9.789, 1.638, 8.68], [0.836, 6.633, 6.633], [2.024, 0.918, 13.416], [7.237, 9.408, 7.128], [5.018, 10.03, 11.069], [10.399, 1.859, 10.157], [9.775, 6.048, 11.2], [3.229, 7.18, 5.56], [1.272, 0.677, 5.299], [8.572, 8.298, 10.446], [7.662, 8.89, 16.382], [6.037, 8.408, 9.403], [9.216, 3.741, 17.93], [9.112, 5.651, 19.84], [0.789, 4.437, 12.304], [10.363, 5.638, 23.511], [2.306, 5.644, 23.55], [7.874, 3.896, 21.742], [5.435, 4.857, 16.141], [1.158, 0.389, 23.131], [9.51, 5.628, 16.307], [10.4, 3.888, 21.554], [2.307, 9.138, 23.55], [6.488, 0.861, 14.042], [5.108, 5.65, 23.492], [10.286, 0.474, 19.539], [3.738, 9.143, 22.016], [10.742, 3.774, 19.398], [3.987, 7.398, 18.986], [3.898, 9.425, 19.863], [5.109, 2.15, 23.494], [1.247, 3.909, 17.613], [10.4, 7.39, 21.554], [5.149, 7.395, 21.534], [4.082, 5.533, 19.84], [7.395, 4.368, 15.158], [8.991, 5.646, 22.038], [2.086, 7.542, 15.331], [8.991, 2.146, 22.038], [1.158, 7.391, 23.133], [7.876, 7.398, 21.743], [6.399, 0.398, 23.126], [5.108, 9.147, 23.49], [1.932, 8.735, 16.838], [1.16, 3.89, 23.133], [2.62, 0.39, 21.732], [5.148, 3.893, 21.538], [1.102, 5.498, 19.817], [9.579, 0.877, 17.652], [7.551, 10.572, 18.58], [6.401, 3.897, 23.125], [6.332, 2.107, 19.488], [8.832, 0.428, 14.962], [7.548, 5.648, 23.555], [3.8, 2.148, 19.895], [2.623, 3.893, 21.736], [10.363, 9.146, 23.51], [7.835, 2.178, 18.155], [4.812, 6.433, 17.445], [2.31, 2.139, 23.55], [6.992, 6.488, 16.486], [6.401, 7.398, 23.123], [5.967, 8.497, 18.612], [1.34, 9.764, 19.104], [5.748, 10.572, 19.448], [8.29, 5.581, 17.964], [9.17, 2.195, 19.947], [3.74, 2.143, 22.018], [7.551, 2.149, 23.56], [7.872, 0.399, 21.744], [4.96, 3.718, 19.246], [7.548, 9.149, 23.556], [3.739, 5.645, 22.018], [2.76, 0.657, 18.847], [2.62, 7.393, 21.731], [8.99, 9.149, 22.037], [9.373, 9.151, 19.853], [1.605, 4.962, 15.11], [10.397, 9.272, 16.65], [5.147, 0.396, 21.537], [10.368, 2.14, 23.507], [10.399, 0.386, 21.551], [10.708, 7.2, 19.535], [10.678, 0.726, 15.852], [7.218, 6.148, 11.207], [9.236, 7.451, 18.091], [5.184, 7.522, 11.849], [5.552, 9.49, 15.46], [10.534, 9.997, 11.52], [8.05, 2.416, 14.125], [8.118, 5.993, 14.887], [6.874, 2.017, 16.402], [3.058, 1.647, 14.436], [1.224, 10.37, 14.36], [3.876, 8.68, 17.213], [6.733, 6.611, 13.804], [1.24, 1.926, 19.435], [2.066, 0.45, 16.91], [6.673, 4.381, 18.236], [0.332, 4.26, 16.165], [4.126, 5.796, 15.011], [8.787, 9.558, 11.729], [4.467, 3.478, 17.242], [5.15, 3.319, 14.446], [7.297, 9.849, 14.676], [4.79, 1.372, 15.739], [8.821, 9.231, 17.705], [5.738, 8.138, 16.832]]}, "run_times": ["melt and quench of 2 cells with the learned potential PET-MAD, 64 runs (168 atoms): 2,931 to 5,860 s each on 4 vCPUs (AMD EPYC).", "r²SCAN relaxation, 128 runs (168 atoms): 215 to 11,271 s each on 16 vCPUs (AMD EPYC, Intel Xeon).", "HSE06 single point, 4 runs (168 atoms): 455 to 694 s each on 16 vCPUs (AMD EPYC)."]}